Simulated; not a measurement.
{"formula": "HSeF", "space_group": "P1", "property": "plasma frequency and Fermi velocity", "method": {"name": "r²SCAN+rVV10", "program": "The DFT code and BoltzTraP2 26.3.1", "known_error": "In our tests on 28 metals, its plasma frequencies missed the measured ones by 13% in the median and were mostly too high, most of all in the magnets Fe and FeSn, at 1.7 and 2.6 times the measured."}, "caution": "Some of these results are doubtful; see the notes after them.", "values": {"plasma_frequency_eV": null, "rms_fermi_velocity_1e5_m_per_s": null, "resistivity_times_mean_free_path_1e-16_ohm_m2": null}, "structure": {"cell": {"a": 3.601, "b": 3.794, "c": 6.701, "alpha": 86.86, "beta": 85.28, "gamma": 88.9}, "sites": [["H", "1a", 0, 0, 0], ["H", "1a", 0.079, 0.4984, 0.0044], ["Se", "1a", 0.268, 0.1743, 0.4484], ["Se", "1a", 0.8141, 0.7503, 0.5562], ["F", "1a", 0.2353, 0.7072, 0.0129], ["F", "1a", 0.8434, 0.216, 0.9916]], "relaxed_in": "r²SCAN+rVV10", "starting_structure": "a calculated one from the Alexandria database"}, "ground_state": {"method": "r²SCAN+rVV10", "program": "dft", "energy_above_hull_meV_per_atom": 88, "magnetic_order": "none"}, "notes_on_the_results": {"notes": ["The sums over the Fermi surface are at 300 K, without spin–orbit coupling. The plasma frequency is Drude's, unscreened. All electrons are taken to have one mean free path λ, which isn't calculated. Correlations that make electrons heavier are left out. The figures below failed a check, so they are only a guide, and aren't given as values.", "The plasma frequency is 0.64 eV along [1−10], 0.25 at 10° from [110] and 0.23 at 10° from the normal to the ab plane, with a root mean square of 0.42. The root-mean-square velocity is 5.06 × 10⁵ m/s. On their own k-mesh, these sums have 0.004 states per eV and atom at the Fermi level.", "The resistivity times λ is 753 × 10⁻¹⁶ Ω m² along [1−10], 3000 at 8° from [110] and 3700 at 8° from the normal to the ab plane, with a harmonic mean of 1600. A product of over 999 isn't given as a value, since it is only rough, and the k-mesh's noise can make it far too low.", "With under 0.02 states per eV and atom at the Fermi level the sums are unsure, since the k-meshes may miss or misjudge such small pockets of carriers. The valence and conduction bands overlap by next to nothing, if at all, so the number of carriers depends strongly on the temperature.", "These figures aren't settled: between the two densest k-meshes that were used, the lowest, the middle and the highest plasma frequency differ by 0.12, 0.12 and 0.30 eV, and their root mean square by 48%.", "These figures fail our check of the slopes at some points, where the interpolated ones are about 34% too shallow.", "The remaining notes are on the crystal's structure and ground state.", "The ground state's bands, in r²SCAN+rVV10, touch or overlap only slightly, and that functional can close a real gap."]}, "run_times": {"this_property": ["r²SCAN+rVV10 single point with band energies, 9 runs (6 atoms, 252 k-points): from 11 s (bands at 320 k-points) to 46 s (bands at 3,460 k-points) on 16 vCPUs (Intel Xeon), summing to 3.7 min.", "BoltzTraP2, band interpolation and Boltzmann transport, 2 runs (6 atoms, 2 bands): 5 s (398 irreducible k-points) and 6 s (1,172 irreducible k-points) on 4 vCPUs (Intel Xeon).", "BoltzTraP2, band interpolation and Boltzmann transport, 2 runs (6 atoms, 2 bands): 25 s (3,460 irreducible k-points) and 3.9 min (9,882 irreducible k-points) on 32 vCPUs (AMD EPYC).", "Together these used 3.3 vCPU-hours."]}}